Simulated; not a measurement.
{"step": "CH3CH(CH)NC(CH3)O* → CH3CH(C)NC(CH3)O* + H*", "face": "Co(0001)", "about": "Part of a network of reactions for the thermal atomic layer deposition of Co on itself. The slab was cut from the crystal at rev-vdW-DF2's lattice (a = 2.478, c = 4.003 Å), and is 6.0 Å thick, with its lowest 50% of atoms held. It's a magnet in rev-vdW-DF2, with up to 1.7 μB on an atom, and the learned potentials that proposed its structures take no spin. In rev-vdW-DF2's tests of this slab with Cl, CO and an adatom, a finer k-mesh than the energies' moved an energy of adsorption by up to 0.02 eV (1.2%), a wider cell (where the site was the same) by 0.01 eV (0.7%), and more held layers by 0.02 eV (0.9%), where the percentages are of those energies' mean size. r²SCAN+rVV10 makes the clean slab a stronger magnet than rev-vdW-DF2 does (1.80 μB an atom against 1.67), and can stand apart on it: counted from CH₄ and H₂, it puts a C atom 0.67 eV higher, against at most 0.13 on the pure metals without spin.", "method": "Plane-wave PAW DFT in our DFT code. rev-vdW-DF2 made the structures and vibrations, from starts that learned potentials proposed, and r²SCAN+rVV10, optB88-vdW and RPBE are single points on those structures. optB88-vdW is close kin to rev-vdW-DF2, so their agreement shows little, and RPBE has no dispersion, so it binds large fragments too weakly. A star marks what is adsorbed. Each fragment is alone in its cell on a clean face, where a film that grows is crowded and rough. Energies are electronic, with no zero-point energy unless they say so. The slab is Co64, with its lowest 32 atoms held, in a cell of 0.85 nm² by 22.5 Å, with a dipole correction. Its k-mesh is 2×2 shifted for structures and 3×3 shifted for energies, which are extrapolated from a Gaussian smearing of 0.2 eV. Each energy had a search for lower electronic states. rev-vdW-DF2's also tested for a magnet, and the other methods have spin only where it found one. Wavenumbers are with the slab held still, so by the reduced mass the stretch of a bond to one of its atoms is too low, by up to about half where that atom is much the lighter. Reactants and products are each at their lowest found, and apart, from runs that aren't among those timed here. Atoms count as bonded within 1.22 times the sum of their covalent radii plus 0.1 Å, and hollows of different stacking aren't told apart.", "search": "The learned potential PET-MAD began 18 scans and 40 guesses with the bonds half made, and refined the lowest, which it also tried at 24 other places. Another learned potential climbed from 32 copies of the lowest tops. DFT tried 4 of the lowest paths, and a lower one may exist. Moves between sites and conformers are taken to be faster than the step. One calculator jumped between all these structures, which is the likely cause of any warning on its trajectory's energy.", "known_errors": ["Against 15 barriers of small molecules on Ru, Rh, Ir and NiAl, derived from measurements (three are those of functionals that match molecular beams, one of them RPBE), the mean absolute error was 0.41 eV (46% of the mean size) in rev-vdW-DF2, 0.50 (55%) in r²SCAN+rVV10, 0.35 (39%) in optB88-vdW and 0.16 (18%) in RPBE. On average rev-vdW-DF2 put the 7 from the gas 0.56 eV (77%) too low, the 5 splittings on the surface 0.29 eV (31%) too low and the 3 recombinations 0.28 eV (22%) too high. In rev-vdW-DF2, 29 differences between them of over 0.2 eV (0.87 on average) were 58% off, and 86% had the right sign. So rev-vdW-DF2 missed our pass mark (0.2 eV and 25%, with differences under 50% off and 85% right in sign). RPBE met it. Trends between faces are barely tested. No measured case had a halogen, a precursor or a large ligand, or was on Mo or a silicide.", "A random 162 steps were searched again on PET-MAD alone, about three times as hard and from another seed. In rev-vdW-DF2 its top was over 0.1 eV lower (about 14% of a typical barrier) in 24, and that much higher in 11. Only 10 of the lower ones were converged saddles that lead to the products, and those were at most 0.5 eV lower.", "As a test of the program alone, VASP made r²SCAN+rVV10 single points on the same structures for 1099 steps of smaller fragments without spin. Its barriers differed from our DFT code's by a mean 0.004 eV (0.6% of their mean size), and by at most 0.03."], "outcome": "The top is a saddle that was converged on DFT's forces, with a negative curvature along its mode. DFT relaxations from its two sides gave the structures before and after it. Those could stop at 0.05 eV/Å, so either may be a shelf and no true minimum.", "top_above_the_reactants_eV": {"rev-vdW-DF2": 0.42, "r²SCAN+rVV10": 0.64, "optB88-vdW": 0.45, "RPBE": 0.51, "range": "0.22 eV, 44% of their mean size (0.22 eV without RPBE)"}, "reaction_energy_eV": {"rev-vdW-DF2": -0.13, "r²SCAN+rVV10": 0.07, "optB88-vdW": -0.09, "RPBE": -0.1, "range": "0.20 eV, of values near zero (0.20 eV without RPBE)", "signs": "differ"}, "rates": {"about": "By transition-state theory, at kT/h over the highest in free energy of the top and the two sides, with no tunnelling, diffusion or count of equivalent paths. Where two fragments meet, a constant is per site, and is to be multiplied by both coverages. The adsorbate's atoms vibrate harmonically on a rigid slab, with imaginary modes and those under 50 cm⁻¹ raised to that, which understates the entropy of what is loosely bound.", "°C": [200, 300, 400], "forward": {"rev-vdW-DF2_zero_point_change_to_the_top_eV": -0.12, "rev-vdW-DF2_prefactor_over_the_top_at_300_°C_per_s": "1.0e+13", "log10_rate_constant_per_s": {"rev-vdW-DF2": [9.8, 10.4, 10.8], "r²SCAN+rVV10": [7.4, 8.5, 9.2], "optB88-vdW": [9.4, 10.1, 10.6], "RPBE": [8.8, 9.6, 10.2], "range": [2.4, 1.9, 1.6], "range_without_RPBE": [2.4, 1.9, 1.6]}}, "backward": {"rev-vdW-DF2_zero_point_change_to_the_top_eV": -0.05, "rev-vdW-DF2_prefactor_over_the_top_at_300_°C_per_s": "1.1e+13", "log10_rate_constant_per_s": {"rev-vdW-DF2": [7.5, 8.6, 9.3], "r²SCAN+rVV10": [7.4, 8.4, 9.2], "optB88-vdW": [7.7, 8.7, 9.4], "RPBE": [6.9, 8.1, 8.8], "range": [0.8, 0.6, 0.6], "range_without_RPBE": [0.3, 0.3, 0.2]}}}, "in_rev-vdW-DF2": {"apart": {"CH3CH(CH)NC(CH3)O*": "C to 3 Co; N to 1 Co; O to 1 Co", "CH3CH(C)NC(CH3)O*": "C to 3 Co; N to 1 Co; O to 1 Co", "H*": "H to 3 Co"}, "along_the_path": {"before": {"eV_against_the_top_on_the_structures_mesh": -0.43, "parting_C1–H2_Å": 1.14, "bonded": "C to 3 Co; N to 1 Co; O to 1 Co"}, "top": {"eV_against_the_top_on_the_structures_mesh": 0.0, "parting_C1–H2_Å": 1.68, "bonded": "C to 3 Co; H to 1 Co; N to 1 Co; O to 1 Co"}, "after": {"eV_against_the_top_on_the_structures_mesh": -0.57, "parting_C1–H2_Å": 3.09, "bonded": "C to 3 Co; H to 3 Co; N to 1 Co; O to 1 Co"}}, "at_the_top": {"bonds_to_the_slab_Å": {"C1–Co(s)": [1.86, 1.88, 1.88], "H2–Co(s)": [1.52], "N9–Co(s)": [1.96], "O15–Co(s)": [1.97]}, "own_bonds_Å": {"C1–C3": 1.53, "C3–C5": 1.53, "C3–N9": 1.5, "N9–C10": 1.33, "C10–C11": 1.5, "C10–O15": 1.29}, "bader_charge_e": -1.05, "bader_charges_e": {"C1": -0.49, "C3": 0.34, "C5": 0.02, "N9": -1.11, "C10": 1.26, "C11": 0.02, "O15": -1.13}, "work_function_eV": {"clean": 5.21, "with_it": 4.1}, "d_band_centre_of_the_bonded_atoms_when_clean_eV": -1.39, "moment_of_the_cell_μB": {"clean": 106.89, "with_it": 104.61}, "largest_move_of_a_slab_atom_Å": 0.19, "wavenumbers_cm-1": "702i 16 64 105 125 147 186 224 233 243 283 321 412 445 506 543 562 609 620 822 913 968 1000 1009 1037 1056 1085 1223 1257 1339 1346 1366 1394 1420 1427 1433 1460 1829 2891 2933 2959 3004 3015 3015 3061", "structure_Å": "C1 0.00 0.00 1.18; H2 1.37 -0.82 1.71; C3 -0.68 0.53 2.44; H4 0.07 1.11 3.03; C5 -1.27 -0.58 3.32; H6 -0.48 -1.30 3.59; H7 -2.05 -1.11 2.76; H8 -1.71 -0.17 4.24; N9 -1.73 1.46 1.93; C10 -2.26 2.45 2.63; C11 -1.90 2.76 4.06; H12 -1.18 2.06 4.50; H13 -2.82 2.76 4.67; H14 -1.48 3.78 4.10; O15 -3.13 3.25 2.10; Co(s) 1.36 -0.79 0.19; Co(s) 0.19 1.40 -0.06; Co(s) -1.12 -0.88 -0.04; Co(s) -2.30 1.27 0.07; Co(s) -3.53 3.45 0.19"}}, "run_times": ["a search for a fragment's poses with the learned potential PET-MAD (79 atoms): 1,473 s on 16 vCPUs (Intel Xeon).", "a search for a step's saddles with the learned potential PET-MAD (79 atoms): 669 s on 16 vCPUs (AMD EPYC).", "rev-vdW-DF2 search for a saddle and its ends in our DFT code, with the learned potential PET-MAD choosing the steps, 2 runs (79 atoms): 909 to 928 s each on 16 vCPUs (AMD EPYC).", "rev-vdW-DF2 relaxation of a slab in our DFT code (64 atoms): 82 s on 16 vCPUs (Intel Xeon).", "rev-vdW-DF2 single point on a slab in our DFT code, with a search for lower electronic states, 3 runs (64 to 79 atoms): 138 to 294 s each on 16 vCPUs (Intel Xeon).", "r²SCAN+rVV10 single point on a slab in our DFT code, with a search for lower electronic states, 2 runs (64 to 79 atoms): 241 to 311 s each on 16 vCPUs (AMD EPYC).", "optB88-vdW single point on a slab in our DFT code, with a search for lower electronic states, 2 runs (64 to 79 atoms): 175 to 277 s each on 16 vCPUs (AMD EPYC, Intel Xeon).", "RPBE single point on a slab in our DFT code, with a search for lower electronic states, 2 runs (64 to 79 atoms): 124 to 184 s each on 16 vCPUs (AMD EPYC).", "searches for saddles and their ends with a learned potential, and not DFT (79 atoms): 16 s on one shared H100.", "rev-vdW-DF2 force constants of an adsorbate by finite differences in our DFT code, 3 runs (79 atoms): 509 to 664 s each on 16 vCPUs (AMD EPYC)."]}